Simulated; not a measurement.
{"formula": "Na5Li3Ti2S8", "space_group": "C2/c", "property": "refractive index and optical absorption", "method": {"name": "r²SCAN by independent particles, moved to HSE06's gap, without excitons, local fields, phonons or spin–orbit coupling", "program": "dft", "known_error": "In our tests on 54 crystals with direct gaps over 1.2 eV, it missed the refractive index measured below the gap by 3% on average, while Abbe numbers were about a quarter too high, and absorption near the edge was often only half the measured."}, "notes": ["The onsets share the error of HSE06's gap. In our tests on 150 semiconductors to which it gave 1 to 4 eV, HSE06 missed the measured gap by 0.3 eV on average, and was up to about 1 eV too narrow in ionic ones.", "Coordinates of k are in the reciprocal axes of the conventional cell.", "The remaining notes are on the crystal's structure and ground state.", "The gap in r²SCAN is typically 20 to 30% too narrow, by our tests."], "structure": {"cell": {"a": 17.586, "b": 9.64, "c": 12.101, "beta": 133.39}, "sites": [["Na", "4e", 0, 0.5082, 0.25], ["Na", "8f", 0.0998, 0.0139, 0.7345], ["Na", "8f", 0.1476, 0.2541, 0.5169], ["Li", "4c", 0.25, 0.25, 0], ["Li", "8f", 0.193, 0.4986, 0.7589], ["Ti", "8f", 0.0838, 0.2649, 0.0326], ["S", "8f", 0.0859, 0.2965, 0.6766], ["S", "8f", 0.1147, 0.2802, 0.2487], ["S", "8f", 0.1287, 0.0537, 0.0075], ["S", "8f", 0.1789, 0.4374, 0.0502]], "relaxed_in": "r²SCAN", "starting_structure": "a calculated one from the Materials Project"}, "values": {"refractive_index_at_long_wavelengths": 2.12, "electronic_permittivity": 4.48, "refractive_index_at_589_nm": 2.24, "refractive_index_at_589_nm_by_polarisation": {"at 23° from c": 2.21, "along b": 2.23, "at 66° from a": 2.27}, "birefringence_at_long_wavelengths": 0.052, "birefringence_at_589_nm": 0.068, "abbe_number": 12, "onset_of_direct_absorption_at_1_per_μm_eV": 3.48, "onset_above_band_gap_eV": 0.11, "onset_of_direct_absorption_at_10_per_μm_eV": 3.68, "direct_absorption_at_589_nm_per_μm": 0, "efficiency_of_an_ideal_solar_cell_0.5_μm_thick_by_direct_absorption_percent": 1.3}, "ground_state": {"method": "r²SCAN", "program": "dft", "energy_above_hull_meV_per_atom": 0, "magnetic_order": "none"}, "notes_on_the_results": {"notes": ["Every transition is moved up by 0.79 eV, which makes the least direct gap 3.47 eV, as in HSE06. The band gap in HSE06 is 3.38 eV, and without phonons nothing is absorbed between the two.", "The transition across r²SCAN's least direct gap, at the zone-boundary point k = (1, 0, 0), is weak: its Kane energy 2|p|²/m is 0.56 eV, as a mean over polarisations. The first transition at that point whose mean Kane energy is 1 eV or more lies 1.07 eV higher.", "Some polarisation reaches 1 per μm at 3.47 eV, and at 3.62 eV all of them do, a spread of 0.15 eV. The first polarisation lies at 21° from a and the last at 13° from c, 81° apart.", "Up to 10 eV, the mean ε₂, smoothed by 0.1 eV, has peaks of 6.1 at 4.7 eV and 4.6 at 9.3 eV."]}, "run_times": {"this_property": ["HSE06 single point with band energies (36 atoms, 16 k-points, bands at 3 k-points): 30 s on 32 vCPUs (AMD EPYC).", "r²SCAN single point with independent-particle optics (36 atoms, 3×3×3 k-mesh, 288 bands, k·p interpolation between the k-points): 58 s on 16 vCPUs (AMD EPYC).", "r²SCAN single point with independent-particle optics (36 atoms, 3×3×3 k-mesh, 1 k-point for the optics, 86 empty bands): 22 s on 16 vCPUs (AMD EPYC).", "Together these used 37 vCPU-minutes."]}}